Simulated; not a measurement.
{"formula": "CuMnSbS4", "space_group": "Imma", "property": "plasma frequency and Fermi velocity", "method": {"name": "r²SCAN", "program": "The DFT code and BoltzTraP2 26.3.1", "known_error": "In our tests on 28 metals, its plasma frequencies missed the measured ones by 13% in the median and were mostly too high, most of all in the magnets Fe and FeSn, at 1.7 and 2.6 times the measured."}, "notes": ["BoltzTraP2 interpolated the bands from 125 irreducible k-points. The sums over the Fermi surface are at 300 K, without spin–orbit coupling. The plasma frequency is Drude's, unscreened. All electrons are taken to have one mean free path λ, which isn't calculated. Correlations that make electrons heavier are left out.", "These are the figures of the magnetic order that is given, and can change much with that order.", "The remaining notes are on the crystal's structure and ground state.", "Without a U, r²SCAN can turn an insulating sulfide or selenide with moments into a metal, as r²SCAN did GaV₄S₈ in our tests, though most such metals had no gap in HSE06 either.", "r²SCAN can give a metal moments that are too large, or that the real one lacks, and can choose the wrong order."], "structure": {"cell": {"a": 7.172, "b": 7.283, "c": 10.529}, "sites": [["Cu", "4e", 0, 0.25, 0.6414], ["Mn", "4c", 0.25, 0.25, 0.25], ["Sb", "4a", 0, 0, 0], ["S", "8h", 0, 0.0168, 0.2458], ["S", "8i", 0.2398, 0.25, 0.4941]], "relaxed_in": "r²SCAN", "starting_structure": "a calculated one from the Alexandria database"}, "values": {"plasma_frequency_eV": 2.1, "rms_fermi_velocity_1e5_m_per_s": 3.08, "resistivity_times_mean_free_path_1e-16_ohm_m2": 36.9, "lowest_plasma_frequency_eV": 2.01, "highest_plasma_frequency_eV": 2.28, "resistivity_times_mean_free_path_along_best_axis_1e-16_ohm_m2": 33.5, "resistivity_times_mean_free_path_along_worst_axis_1e-16_ohm_m2": 40.0, "spin_polarisation_of_current_percent": -15}, "ground_state": {"method": "r²SCAN", "program": "dft", "energy_above_hull_meV_per_atom": 43, "magnetic_order": "ferromagnetic"}, "notes_on_the_results": {"notes": ["The plasma frequency is 2.28 eV along c, 2.01 along b and 2.01 along a, with a root mean square of 2.10.", "The resistivity times λ is 33.5 × 10⁻¹⁶ Ω m² along c, 37.9 along a and 40.0 along b, with a harmonic mean of 36.9.", "The mean plasma frequency is 1.37 eV for the majority spin and 1.59 eV for the minority spin, which add in squares. In these sums the two spins have 0.23 and 0.12 states per eV and atom, with root-mean-square velocities of 2.48 and 3.96 × 10⁵ m/s. With one relaxation time, the current's spin polarisation is 15%, in favour of the minority spin."]}, "run_times": {"this_property": ["r²SCAN single point with band energies, 3 runs (14 atoms, 384 k-points, spin-polarised): from 30 s (bands at 58 k-points) to 58 s (bands at 320 k-points) on 16 vCPUs (AMD EPYC), summing to 2.1 min.", "BoltzTraP2, band interpolation and Boltzmann transport, 2 runs (14 atoms, 8 bands): 5 s (58 irreducible k-points) and 5 s (125 irreducible k-points) on 4 vCPUs (AMD EPYC).", "Together these used 34 vCPU-minutes."]}}